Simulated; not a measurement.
{"formula": "GaTe", "space_group": "C2/m", "property": "the gap and the moments in a hybrid functional", "method": {"name": "a hybrid functional, starting from the crystal as relaxed in r²SCAN+rVV10", "program": "dft", "settings": {"hybrid": "B3LYP"}, "run_in": "B3LYP", "as_run": ["The DFT code calculated the crystal as relaxed in r²SCAN+rVV10, with no atom moved, in B3LYP, which has 20% exact exchange at every range, with parameters fitted to molecules."], "in_general": "Bands and any moments are made self-consistent in the hybrid from the ground state's magnetic order, with atoms held and without spin–orbit coupling. The less a crystal screens, the more exact exchange it needs. In our tests against 125 nonmagnetic solids' measured gaps, HSE06 was mostly nearer where PBE0 gave under 5 eV, which averaged 0.5 too wide. PBE0 was nearer above. Beyond 6.5 eV both fell short. The DFT code gives the levels and the moments, and our own scripts find the band edges among them.", "caveats": ["Spin–orbit coupling, which is left out, may narrow this gap. In our tests on 257 tellurides, pooled over methods from PBE and r²SCAN to hybrids and G₀W₀, it took 0.2 eV off the gap in the median, and up to 0.6."]}, "notes": ["The DFT code calculated the crystal as relaxed in r²SCAN+rVV10, with no atom moved, in B3LYP, which has 20% exact exchange at every range, with parameters fitted to molecules."], "values": {"band_gap_by_B3LYP_in_eV": 2.0}, "structure": {"cell": {"a": 17.595, "b": 4.084, "c": 10.542, "beta": 105.27}, "sites": [["Ga", "4i", 0.0629, 0, 0.0825], ["Ga", "4i", 0.2604, 0, 0.6987], ["Ga", "4i", 0.3623, 0, 0.5829], ["Te", "4i", 0.0409, 0, 0.3254], ["Te", "4i", 0.3395, 0, 0.3248], ["Te", "4i", 0.345, 0, 0.9481]], "relaxed_in": "r²SCAN+rVV10", "starting_structure": "a measured one from the Crystallography Open Database"}, "notes_on_the_results": {"notes": ["Band gap (B3LYP): 2.00 eV, indirect, from the zone-boundary point k = (1, 0, −0.5) to a point near k = (0.95, 0, −0.29). At their nearest, the two edges' k-points lie 0.12 Å⁻¹ apart. The least direct gap is 2.02 eV, at a point near k = (1, 0, −0.37). Spin–orbit coupling, which is left out, may narrow this gap. In our tests on 257 tellurides, pooled over methods from PBE and r²SCAN to hybrids and G₀W₀, it took 0.2 eV off the gap in the median, and up to 0.6. r²SCAN+rVV10's own gap is 1.31 eV, and its least direct gap is 1.33 eV. Here k is in the reciprocal axes of the conventional cell."]}, "run_times": {"this_calculation": ["B3LYP single point with band energies (12 atoms, 60 k-points, bands at 6 k-points): 4.2 min on 32 vCPUs (AMD EPYC)."]}}